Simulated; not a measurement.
{"formula": "Ta2NiAl", "space_group": "P4mm", "property": "optical response and colour of a metal", "method": {"name": "r²SCAN", "program": "dft", "known_error": "In our tests on 21 metals, its reflectance near 633 nm missed the measured one by 4 percentage points in the median, but by 19 to 28 in copper, TiN and AuAl₂, and in an earlier test by 38 in VN."}, "notes": ["The spectrum is that of independent particles, without local fields or spin–orbit coupling. The free electrons' damping isn't calculated, but taken as 0.1 eV. The transitions between bands are smeared by 0.1 eV, and their lifetimes, which would smooth peaks and dips, are left out.", "A reflectance is a flat surface's at normal incidence, and the colour is that of its mirror reflection in daylight. They and ε are means over polarisations. The film is free-standing and has that mean ε, and the sunlight is AM1.5G. The sphere is far smaller than the wavelength, and a value for a range is a mean over photon energy.", "The lowest plasmon is taken as the first energy at which ε₁ rises through zero with an ε₂ under 2, or under 5 if that zero is sharp. The strongest peak of energy loss can lie far higher. Over 8 eV ε₁ often grazes zero, so the plasmon can be many eV wide, and another zero could have counted. Its energy hasn't been tested against measurement."], "structure": {"cell": {"a": 2.815, "c": 7.617}, "sites": [["Ta", "1a", 0, 0, 0], ["Ta", "1b", 0.5, 0.5, 0.3081], ["Ni", "1a", 0, 0, 0.5463], ["Al", "1b", 0.5, 0.5, 0.7331]], "relaxed_in": "r²SCAN", "starting_structure": "a calculated one from the Alexandria database"}, "values": {"unscreened_plasma_energy_of_free_electrons_eV": 4.55, "least_unscreened_plasma_energy_over_polarisations_eV": 3.89, "polarisation_of_plasmon_and_onset": "across c", "lowest_plasmon_eV": 20.31, "interband_onset_eV": null, "reflectance_percent": {"450 nm": 49, "550 nm": 54, "633 nm": 54, "650 nm": 54}, "permittivity_at_633_nm": {"ε1": 2.1, "ε2": 22}, "interband_ε2": {"0.5 eV": 66, "0.75 eV": 58, "1 eV": 40, "1.25 eV": 35, "1.5 eV": 28, "2 eV": 22, "3 eV": 15, "5 eV": 13}, "colour_CIELAB": {"L*": 78, "a*": -1, "b*": 5, "C*": 5}, "sunlight_absorbed_by_an_opaque_piece_percent": 40, "daylight_through_a_10_nm_film_percent": 22, "width_of_hyperbolic_range_eV": 0.0, "absorption_of_a_small_sphere_in_water_um2_per_um3": {"400 to 700 nm": 14, "700 to 1350 nm": 4.8}, "mean_interband_ε2_from_800_to_2500_nm": 45}, "ground_state": {"method": "r²SCAN", "program": "dft", "energy_above_hull_meV_per_atom": 96, "magnetic_order": "none"}, "notes_on_the_results": {"notes": ["The free electrons' plasma energy is 4.55 eV (4.8 across c and 3.9 along c). The plasmon is given for light polarised across c, where the crystal conducts best. That polarisation's ε₁ first rises through zero at 1.24 eV, but with an ε₂ of 35 that is too damped to count as a plasmon. The lowest zero that is sharp, or has little loss, is the plasmon at 20.31 eV.", "For light polarised across c, the ε₂ of the transitions between bands is already over 1 at 0.3 eV, the lowest energy that is looked at, so no onset is given. A clear window, in which it stays under 1 just above the plasmon, is looked for only where the plasmon lies under 5 eV.", "At 633 nm, by axis, ε is 3.3 + 23i across c and −0.21 + 20i along c.", "The absorption of a small sphere of it in water has no strong, clear peak between 0.5 and 5 eV, but rises to 39 μm² per μm³ by 5 eV. The sphere's plasmon needs ε₁ near −3.5 and a small ε₂.", "From 1.77 eV to 2.57 eV, ε₁ is negative for one polarisation and positive for another, and that is the widest of several such stretches. But to count as hyperbolic it has to be larger in size than ε₂ in both, and no such range is 0.05 eV wide. Within that stretch it comes nearest at 2.28 eV, where ε is 2.0 + 21i across c and −3.3 + 16i along c."]}, "run_times": {"this_property": ["r²SCAN single point with independent-particle optics (4 atoms, 968 k-points, 484-point k-mesh for the optics, 60 bands, k·p interpolation between the k-points): 41 s on 4 vCPUs (AMD EPYC)."]}}